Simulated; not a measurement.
{"formula": "Sr2SnS3F2", "space_group": "Pnma", "property": "the gap in a hybrid made for molecules, with unscreened exchange at long range", "method": {"name": "a long-range corrected hybrid, starting from the crystal as relaxed in r²SCAN", "program": "dft", "settings": {"hybrid": "LC-wPBE"}, "run_in": "LC-ωPBE", "as_run": ["The DFT code calculated the crystal as relaxed in r²SCAN, with no atom moved, in LC-ωPBE, which has no exact exchange at short range and 100% at long range, on PBE."], "in_general": "CAM-B3LYP (Yanai et al., 2004) and LC-ωPBE (Vydrov and Scuseria, 2006) lack a crystal's screening. Spin–orbit coupling and zero-point motion are left out. Allowing for those, in our tests CAM-B3LYP's gaps were 1 to 3 eV too wide in semiconductors and main-group oxides, and LC-ωPBE's 4 to 5, reaching 5 and 7 with partly filled d shells. CAM-B3LYP was within about 1 eV in alkali halides and alkaline-earth fluorides. The DFT code gives the levels and the moments. Our own scripts find the band edges, taking levels between the k-mesh's points from a like hybrid of shorter range."}, "notes": ["The DFT code calculated the crystal as relaxed in r²SCAN, with no atom moved, in LC-ωPBE, which has no exact exchange at short range and 100% at long range, on PBE."], "values": {"band_gap_by_LC-ωPBE_in_eV": 8.3}, "structure": {"cell": {"a": 5.967, "b": 18.898, "c": 5.975}, "sites": [["Sr", "8d", 0.2469, 0.073, -0.0024], ["Sn", "4c", 0.343, 0.25, 0.5727], ["S", "4c", 0.2511, 0.25, -0.0238], ["S", "8d", 0.2571, 0.6326, -0.0137], ["F", "8d", 0.0008, 0.4997, 0.2525]], "relaxed_in": "r²SCAN", "starting_structure": "a measured one from the Crystallography Open Database"}, "notes_on_the_results": {"notes": ["Band gap (LC-ωPBE): 8.30 eV, direct, at Γ. r²SCAN's own gap is 2.53 eV, and direct."]}, "run_times": {"this_calculation": ["LC-ωPBE single point (32 atoms, 18 k-points): 2.2 min on 32 vCPUs (AMD EPYC).", "The DFT code, double-range-separated hybrid single point with band energies (32 atoms, 18 k-points, bands at 6 k-points): 3.4 min on 32 vCPUs (AMD EPYC).", "Together these used 3.0 vCPU-hours."]}}